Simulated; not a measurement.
{"formula": "K3SbS4", "space_group": "Cmc2_1", "property": "a first look at the phonon spectrum and its stability", "method": {"name": "harmonic phonons in a learned potential, starting from the crystal as relaxed in r²SCAN+rVV10", "program": "the learned potential PET-OMat", "settings": {"potential": "PET-OMat"}, "run_in": "PET-OMat", "by_quantity": ["highest phonon at Γ without LO–TO splitting: PET-OMat, harmonic, on a structure that the potential relaxed and DFT didn't"], "in_general": "The potential, and not DFT, relaxes the crystal. Force constants come from moving each atom in a supercell. A potential has no electric fields or spins, so the LO–TO splitting is missing. In PET-MAD, 14 of 217 non-magnetic crystals known at room temperature have imaginary modes, and nine in ten of the stable ones' entropies lie within 8% of measured ones (CRC Handbook; Robie and Hemingway, 1995). The potential gives the forces, and no DFT is run. Our own scripts relax the crystal, and find the force constants and frequencies at the calculated wavevectors. phonopy interpolates, and the scripts sum over its modes.", "caveats": ["Dispersion: every mode's frequency in cm⁻¹ along three lines from Γ, in the reciprocal axes of the conventional cell, up to the wave that doubles the primitive cell. A point with * is interpolated. A mode with * that lies below the lowest calculated one may be the interpolation's own error."]}, "notes": ["Dispersion: every mode's frequency in cm⁻¹ along three lines from Γ, in the reciprocal axes of the conventional cell, up to the wave that doubles the primitive cell. A point with * is interpolated. A mode with * that lies below the lowest calculated one may be the interpolation's own error."], "caution": "Some of these results are doubtful; see the notes after them.", "structure": {"cell": {"a": 10.585, "b": 11.229, "c": 7.64}, "sites": [["K", "4a", 0, 0.2026, 0], ["K", "8b", 0.2235, 0.4698, 0.0091], ["Sb", "4a", 0, 0.2552, 0.5009], ["S", "4a", 0, 0.07, 0.356], ["S", "4a", 0, 0.4106, 0.294], ["S", "8b", 0.1808, 0.2707, 0.6776]], "relaxed_in": "r²SCAN+rVV10", "starting_structure": "a measured one from the Crystallography Open Database"}, "values": {"has_no_imaginary_phonon_by_a_learned_potential": null, "lowest_optical_phonon_at_Γ_(negative_if_imaginary)_by_a_learned_potential_in_cm⁻¹": -6, "highest_phonon_at_Γ_without_the_LO_shift_by_a_learned_potential_in_cm⁻¹": 366, "lowest_phonon_among_the_waves_that_double_the_cell_(negative_if_imaginary)_by_a_learned_potential_in_cm⁻¹": 9, "most_imaginary_phonon_(negative_or_0_if_there_is_none)_by_a_learned_potential_in_cm⁻¹": null, "top_of_the_phonon_spectrum_by_a_learned_potential_in_cm⁻¹": 372, "mean_phonon_frequency_by_a_learned_potential_in_cm⁻¹": null, "ratio_of_the_lowest_phonon_gap's_upper_edge_to_its_lower_(1_if_there_is_no_gap)_by_a_learned_potential": null, "zero-point_energy_by_a_learned_potential_in_meV_per_atom": null, "vibrational_entropy_at_298_K_by_a_learned_potential_in_J/(K·mol_of_atoms)": null, "harmonic_heat_capacity_at_298_K_by_a_learned_potential_in_J/(K·mol_of_atoms)": null}, "notes_on_the_results": {"notes": ["Harmonic phonons in the learned potential PET-OMat, which learned PBE, from moving each atom in a supercell at least 21 Å across. The potential itself relaxed the crystal, to 30.80 Å³ per atom (9% more than in r²SCAN+rVV10), and every value here is for that structure, which DFT didn't relax. The potential has no electric fields, so a polar insulator's LO–TO splitting is missing, and the top of its spectrum may be too low.", "Structure as PET-OMat, and not DFT, relaxed it: {\"group\": \"Cmc2_1\", \"cell\": {\"a\": 10.931, \"b\": 11.535, \"c\": 7.818}, \"sites\": [[\"K\", \"4a\", 0, 0.1952, 0], [\"K\", \"8b\", 0.2193, 0.4637, 0.0042], [\"Sb\", \"4a\", 0, 0.2577, 0.5018], [\"S\", \"4a\", 0, 0.0742, 0.3642], [\"S\", \"4a\", 0, 0.4074, 0.2929], [\"S\", \"8b\", 0.1769, 0.2738, 0.675]]} Neighbours: K1 has 7 S (5 at 3.17 to 3.35 and 2 at 3.80 Å). K2 has 6 S at 3.25 to 3.41 Å. Sb has 4 S (3 at 2.37 and 1 at 2.38 Å) [SbS₄ tetrahedron]. S1 has 1 Sb at 2.37 Å and 4 K (1 at 3.17, 1 at 3.28 and 2 at 3.29 Å). S2 has 1 Sb at 2.38 Å and 5 K (2 at 3.27, 1 at 3.35 and 2 at 3.36 Å). S3 has 1 Sb at 2.37 Å and 5 K at 3.25 to 3.80 Å. The shortest K–K distance is 3.92 Å and K–Sb 3.96 Å.", "Stability: not settled. The lowest mode is 6i cm⁻¹ at Γ. That is within the calculation's noise of zero. It has 73% of its kinetic energy on K and 20% on S. K moves furthest.", "At Γ the optical modes are at 6i, 47, 47, 51, 51, 52, 56, 75, 75, 83, 84, 92, 95, 103, 104, 105, 106, 111, 118, 119, 122, 123, 124, 126, 128, 131, 135, 160, 161, 164, 165, 176, 177 (×2), 181, 182, 183, 341, 342, 350, 353, 357, 359, 362 and 366 cm⁻¹. The whole spectrum's top is 372 cm⁻¹.", "On the zone's boundary, where a wave doubles the cell, the lowest mode at each point is 9 cm⁻¹ at q = (0, 0, 1/2), 21 cm⁻¹ at q = (1/2, 1/2, 0), 33 cm⁻¹ at q = (1/2, 1/2, 1/2), 33 cm⁻¹ at q = (1, 0, 0) and 44 cm⁻¹ at q = (1, 0, 1/2). Here q is in the reciprocal axes of the conventional cell.", "The following don't count as values, since they need every mode to be real, which is in doubt. With every imaginary mode, which is 0.1% of all, taken as a real one of the same size, the sums over the zone give a mean frequency of 150 cm⁻¹, a zero-point energy of 27.9 meV per atom, and at 298 K an entropy of 39.4 and a heat capacity of 23.5 J/(K·mol of atoms). The lowest gap in the spectrum runs from 141 to 160 cm⁻¹.", "Along (ζ, 0, 0), ζ = 0: 6i, 0 (×3), 47, 47, 51, 51, 52, 56, 75 (×2), 83, 84, 92, 95, 103, 104, 105, 106, 111, 118, 119, 122, 123, 124, 126, 128, 131, 135, 160, 161, 164, 165, 176, 177 (×2), 181, 182, 183, 341, 342, 350, 353, 357, 359, 362, 366; ζ = 1/12*: 10i, 3, 8, 12, 47, 48, 50, 52, 53, 56, 75, 75, 84, 84, 92, 95, 103, 104, 104, 107, 111, 118, 119, 123, 123, 124, 126, 128, 131, 135, 160, 161, 165, 165, 176, 177, 177, 182, 182, 183, 341, 342, 350, 353, 357, 359, 362, 366; ζ = 1/2*: 18, 27, 39, 42, 45, 50, 55, 57, 58, 65, 70, 72, 87, 88, 92, 94, 98, 102, 105, 109, 110, 114, 118, 121, 122, 124, 124, 129, 132, 135, 161, 163, 165, 166, 178, 179, 179, 184, 185, 190, 340, 343, 351, 355, 360, 362, 364, 369; ζ = 1: 33, 34, 41, 43, 50, 54, 57, 63, 64, 67, 70, 80, 80, 90, 90, 91, 98, 98, 100, 108, 112, 113, 116, 121, 122, 122, 122, 124, 132, 135, 163, 163, 166, 167, 179, 179, 180, 180, 186, 187, 341, 343, 351, 357, 359, 359, 366, 370.", "Along (0, ζ, 0), ζ = 0: as above; ζ = 1/4*: 14i, 12, 22, 22, 46, 47, 50, 50, 56, 57, 75, 76, 81, 85, 91, 94, 104, 105, 107, 107, 110, 117, 119, 121, 123, 125, 126, 127, 131, 134, 160, 161, 164, 165, 177, 178, 181, 181, 183, 183, 340, 342, 353, 356, 357, 358, 361, 366; ζ = 1/2*: 3, 23, 35, 41, 42, 44, 52, 53, 61, 61, 75, 77, 79, 83, 89, 97, 100, 105, 109, 110, 110, 111, 115, 122, 122, 124, 125 (×2), 132, 133, 161, 162, 164, 165, 177, 179, 181, 182, 185, 189, 340, 341, 355, 356, 357, 361, 364, 367; ζ = 1: 33, 34, 41, 43, 50, 54, 57, 63, 64, 67, 70, 80, 80, 90, 90, 91, 98, 98, 100, 108, 112, 113, 116, 121, 122, 122, 122, 124, 132, 135, 163, 163, 166, 167, 179, 179, 180, 180, 186, 187, 341, 343, 351, 357, 359, 359, 366, 370.", "Along (0, 0, ζ), ζ = 0: as above; ζ = 1/4*: 9i, 10, 19, 38, 41, 42, 48, 54, 60, 60, 74, 81, 81, 88, 93, 95, 100, 101, 104, 107, 115, 118, 120, 122, 124, 125, 125, 127, 130, 135, 161, 163, 164, 165, 177, 178, 180, 180, 187, 187, 340, 342, 351, 357, 358, 361, 364, 365; ζ = 1/2: 9 (×2), 31 (×2), 41 (×2), 58 (×2), 69 (×2), 73 (×2), 90 (×2), 93 (×2), 95 (×2), 106 (×2), 113 (×2), 122 (×2), 123 (×2), 126 (×2), 135 (×2), 162 (×2), 164 (×2), 178 (×2), 178 (×2), 193 (×2), 341 (×2), 354 (×2), 361 (×2), 368 (×2)."], "on_the_method": {"caveats": ["Stability: not settled.", "The following don't count as values, since they need every mode to be real, which is in doubt. With every imaginary mode, which is 0.1% of all, taken as a real one of the same size, the sums over the zone give a mean frequency of 150 cm⁻¹, a zero-point energy of 27.9 meV per atom, and at 298 K an entropy of 39.4 and a heat capacity of 23.5 J/(K·mol of atoms)."]}}, "run_times": {"this_calculation": ["The learned potential PET-OMat, relaxation, and finite-displacement phonons in a supercell (256 atoms, 96 displacements): 59 s on 4 vCPUs (AMD EPYC).", "phonopy, phonon spectrum and thermal properties from given force constants (16 atoms): 2 s on 4 vCPUs (AMD EPYC).", "phonopy, phonon dispersion from given force constants (16 atoms): 2 s on 4 vCPUs (AMD EPYC).", "Together these used 4.2 vCPU-minutes."]}}